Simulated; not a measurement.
{"property": "adsorption energy", "adsorbate": "Sn(NMe2)4", "adsorbate_name": "tetrakis(dimethylamido)tin", "adsorbate_formula": "C8H24N4Sn", "surface": "bare cubic TaN(100), distorted", "series": ["Adsorption of the compounds M(NMe2)4 on bare cubic TaN(100), distorted, changing the central atom M"], "definition": "The energy of the slab with one adsorbate, less those of the relaxed clean slab and the free adsorbate, so that a negative one means binding. It has no zero-point, thermal or spin–orbit term.", "method": "Plane-wave PAW DFT, with a dipole correction and Gaussian smearing of 0.2 eV, extrapolated to none. r²SCAN+rVV10 relaxed the slabs at a cutoff of 570 eV with a Γ-centred 3×3 mesh. rev-vdW-DF2 and vdW-DF2 each relaxed the lowest structure and its references again, with no search of its own (so a looser form may be lower in it) and with the slab scaled to its own lattice, at 510 eV (570 for vdW-DF2). The free adsorbate is in a box, at Γ with 0.01 eV of smearing, relaxed from a conformer that the learned potential OrbMol chose. The DFT code's cutoffs are the middle of a smooth edge, and its single points have its search for lower electronic states. The slab's runs have no spin.", "slab": "The slab was cut from the bulk crystal, with 3 atomic layers. The lowest is held at the bulk's places. The best arrangements from annealing with the learned potential PET-MAD-S were at most 0.01 eV lower in DFT. Its cell has 48 Ta and 48 N, and one adsorbate on one side, which is 0.65 per nm².", "search": "The learned potential PET-MAD with D3 and another learned potential proposed poses from 240 starts and 48 further moves. DFT took a few steps in 15 trials, and went on to relax 5. The search was for the whole molecule, and didn't look for its reactions, whose products may lie much lower. Starts were put in contact, so a barrier may lie between the gas and a structure here.", "known_errors": "Against 5 measured energies of small molecules on RuO₂, IrO₂ and TiN, r²SCAN+rVV10 failed our check. It missed them by 0.47 eV on average (41% of their mean), mostly binding too strongly. The other methods' errors in the energies were 31% in rev-vdW-DF2, 17% in vdW-DF2 and 36% in RPBE. None of those adsorbates had Sn. Against the RPA on its own structures, on Cu, Ru, Mo and TiN, r²SCAN+rVV10 bound molecules more strongly by 0.42 eV on average (44%, in 38 cases), and atoms and radicals by 0.45 eV (12%, in 17). rev-vdW-DF2 did so by 21% and 13%. In 70 random cases, two searches that were at least as thorough as this one differed by over 0.05 eV in five (by up to 1.2 eV, or about 50%), and in a sixth only one of them found a minimum with the molecule whole. So a lower structure is missed in a few per cent or more. In 25 cases, 1.3 to 2 times the area moved the energy by 0.02 eV on average (1%), and 0.19 at most. On ten metallic faces two more held layers moved CO's and O's energies by 0.06 eV on average (2%), and by 0.13 at most. ", "notes": ["Real cubic TaN has vacancies. This perfect, thin slab distorts, which lifts one top N in four and lowers the energy by about 0.17 eV for each top Ta. That pattern is this cell's, not a measured one, and an adsorbate can change it.", "The energies here count from a higher, metastable form."], "adsorption_energy_eV": {"r²SCAN+rVV10": -3.59, "rev-vdW-DF2": -3.03, "vdW-DF2": null}, "why_null": {"vdW-DF2": "It didn't keep this form in that functional. It is split into C4H12N2Sn (with no bond to the surface) and 2 × C2H6N (bonded to the surface's Ta). Within the adsorbate 2 Sn–N bonds opened."}, "agreement": "The 2 functionals agree on the sign. They span 0.56 eV, or 16% of r²SCAN+rVV10's value.", "lower_product_from_another_start": {"about": "So in r²SCAN+rVV10 the whole adsorbate is at best metastable. The barrier to this wasn't calculated and may be high, and other products may lie lower.", "binding": "It is split into C6H18N3Sn (bonded to the surface's Ta) and C2H6N (bonded to the surface's Ta). Within the adsorbate 1 Sn–N bond opened.", "energy_from_the_same_zero_eV": {"r²SCAN+rVV10": -6.21, "rev-vdW-DF2": -5.75, "vdW-DF2": -5.25}}, "log10_of_the_desorption_rate_per_s": {"about": "Only an estimate, which takes the binding energy for the barrier. Its prefactor of 1e16 per second is assumed, and could be off by two or three powers of ten. Each 0.1 eV of error in the energy is about another, and r²SCAN+rVV10 mostly binds too strongly, so the true rate is probably higher, and may lie outside the range. A reaction may come first.", "150 °C": {"r²SCAN+rVV10": -27, "range_over_the_functionals": [-27, -20]}, "300 °C": {"r²SCAN+rVV10": -16, "range_over_the_functionals": [-16, -11]}}, "in_r²SCAN+rVV10": {"geometry": {"about": "A bond here is a distance within 0.4 Å of the sum of two covalent radii, or 0.3 Å with H.", "binding": "2 of its N are each bonded to 1 Ta of the surface; its Sn is bonded to 1 N of the surface; 1 of its H is bonded to 1 Ta of the surface.", "bonds_to_the_surface": {"adsorbate N (which had bonds to 2 C and 1 Sn) to surface Ta (which had 5 N among its neighbours)": {"ang": [2.3, 2.3], "bond_index_ICOBI": [0.45, 0.44]}, "adsorbate Sn (which had bonds to 4 N) to surface N (which had bonds to 5 Ta)": {"ang": [2.27], "bond_index_ICOBI": [0.47]}, "adsorbate H (which had bonds to 1 C) to surface Ta (which had 5 N among its neighbours)": {"ang": [2.25], "bond_index_ICOBI": [0.07]}}, "height_of_its_lowest_N_over_the_outermost_N_ang": 1.64, "its_most_changed_bonds_free_and_adsorbed_ang": {"Sn–N": [[2.033, 2.211], [2.033, 2.205], [2.033, 2.134], [2.033, 2.067]], "C–H": [[1.091, 1.133], [1.091, 1.124], [1.102, 1.093], [1.102, 1.093]], "C–N": [[1.451, 1.477], [1.451, 1.477], [1.451, 1.428], [1.451, 1.474]]}, "largest_move_in_the_slab_but_for_H_ang": {"N": 0.29}, "shortest_distance_to_its_periodic_images_ang": 4.68}, "parts_of_the_energy_eV": {"straining_the_slab": 0.48, "straining_the_adsorbate": 1.58, "between_its_periodic_images_without_the_slab": -0.01, "joining_the_two_in_those_shapes": -5.64}, "rVV10's_term_within_the_whole_eV": -1.21, "bader_charges_e": {"net_on_the_adsorbate's_atoms": -0.2, "at_its_closest_bonds_before_and_after": {"adsorbate N (which had bonds to 2 C and 1 Sn)": [-1.23, -1.2], "adsorbate Sn (which had bonds to 4 N)": [2.14, 2.06], "surface N (which had bonds to 5 Ta)": [-1.67, -1.62], "adsorbate H (which had bonds to 1 C)": [0.0, -0.12]}}, "dipole_of_the_free_adsorbate_debye": 0.0, "work_function_clean_and_covered_eV": [3.35, 2.79], "d_band_centre_of_the_clean_site_from_the_fermi_level_eV": {"Ta": 0.54}, "other_relaxed_structures": [{"binding": "2 of its N are each bonded to 1 Ta of the surface; its Sn is bonded to 1 N of the surface; 2 of its H are each bonded to 1 Ta of the surface.", "closest_bonds": ["adsorbate N (which had bonds to 2 C and 1 Sn) to surface Ta (which had 5 N among its neighbours), 2.30 Å", "adsorbate N (which had bonds to 2 C and 1 Sn) to surface Ta (which had 5 N among its neighbours), 2.31 Å"], "energy_from_the_same_zero_eV": -3.4}], "structure": {"about": "In Å, from the slab's nearest atom, with z along the outward normal.", "cell_ang": [[12.409, 0.0, 0.0], [0.0, 12.409, 0.0], [0.0, 0.0, 29.0]], "adsorbate": ["Sn 1.40 1.97 3.14", "C 1.40 1.67 6.22", "N 1.38 2.61 5.10", "C 1.45 3.96 5.60", "H 0.55 1.86 6.89", "H 2.31 1.79 6.82", "H 1.34 0.65 5.86", "H 1.45 4.70 4.81", "H 2.36 4.12 6.21", "H 0.60 4.19 6.26", "C 4.34 2.24 2.95", "N 3.21 3.02 2.41", "C 3.37 4.38 2.96", "H 4.33 1.22 2.58", "H 4.33 2.24 4.05", "H 5.29 2.70 2.64", "H 4.30 4.81 2.56", "H 2.54 5.02 2.67", "H 3.45 4.36 4.05", "C -1.53 2.40 2.93", "N -0.34 3.09 2.39", "C -0.42 4.47 2.91", "H -2.44 2.93 2.60", "H -1.59 1.38 2.56", "H -1.52 2.41 4.02", "H -1.31 4.96 2.50", "H 0.46 5.05 2.63", "H -0.52 4.47 4.00", "C 2.52 -0.79 3.38", "N 1.30 -0.09 3.71", "C 0.11 -0.73 3.26", "H 2.88 -0.65 2.32", "H 2.39 -1.87 3.48", "H 3.33 -0.46 4.03", "H -0.17 -0.55 2.17", "H -0.76 -0.40 3.83", "H 0.19 -1.82 3.32"], "nearest_atoms_of_the_slab": ["Ta 0.00 0.00 0.00", "N 1.41 1.38 0.95", "Ta -0.04 2.92 0.12", "Ta 2.88 2.90 0.14", "Ta 2.84 0.02 0.00", "N -1.73 1.43 0.08", "N -1.68 4.55 0.06", "N 4.51 4.55 0.07", "N 4.54 1.43 0.08", "N 1.45 4.58 0.27", "N 1.44 -1.67 0.25", "N -1.67 -1.66 0.09", "Ta -3.38 3.07 -0.04", "Ta 6.20 3.10 -0.02", "N 4.51 -1.66 0.09", "Ta -0.02 6.21 -0.04", "Ta 2.83 6.24 -0.03", "N 1.39 7.66 0.71", "Ta 6.19 5.97 -0.02", "N -4.77 4.54 0.69", "Ta -3.38 6.02 -0.03", "Ta 6.19 -0.23 -0.02", "N 7.59 1.43 0.29", "Ta -3.37 -0.21 -0.03", "Ta -0.02 -3.31 -0.03", "Ta 2.83 -3.33 0.00", "N -1.74 7.65 0.13", "N 4.50 7.65 0.10"]}}, "as_the_other_functionals_relaxed_it": {"rev-vdW-DF2": {"lattice_longer_by_percent": 0.4, "binding": "2 of its N are each bonded to 1 Ta of the surface; 1 of its H is bonded to 1 Ta of the surface; its Sn is bonded to 1 N of the surface.", "bond_from_its_N_to_Ta_ang": 2.29}}, "orbital_levels_from_the_vacuum_eV": {"about": "An empty level within 1.2 eV of the vacuum is left out.", "r²SCAN+rVV10": {"free_adsorbate": {"highest_filled": -4.72}}}, "runs_below": "They are those on the slab with its adsorbate, and any that ran out of memory. The references' had like inputs, and are left out with their warnings. The first steps were stopped after six on purpose, which the DFT code can call a failure.", "run_times": ["run in the DFT code that needed more memory, 5 runs: 44 to 245 s each on 8 vCPUs (AMD EPYC).", "relaxations with a learned potential, and not DFT (133 atoms): 60 s on one shared H100.", "search for poses with the learned potential PET-MAD-S 1.6.0 and D3 (133 atoms): 1,162 s on 16 vCPUs (Intel Xeon).", "r²SCAN+rVV10 first steps from several poses in the DFT code, 4 runs (133 atoms): 2,743 to 3,249 s each on 16 vCPUs (AMD EPYC).", "r²SCAN+rVV10 relaxation, 6 runs (133 atoms): 522 to 6,055 s each on 16 vCPUs (AMD EPYC).", "run in the DFT code that needed more memory, 2 runs: 624 to 862 s each on 16 vCPUs (AMD EPYC).", "r²SCAN+rVV10 single point (133 atoms): 1,877 s on 32 vCPUs (Intel Xeon).", "r²SCAN+rVV10 single point, 2 runs (133 atoms): 657 to 722 s each on 16 vCPUs (AMD EPYC).", "rev-vdW-DF2 relaxation, 2 runs (133 atoms): 1,758 to 2,160 s each on 16 vCPUs (AMD EPYC).", "rev-vdW-DF2 single point, 2 runs (133 atoms): 206 to 214 s each on 16 vCPUs (AMD EPYC).", "vdW-DF2 relaxation, 3 runs (133 atoms): 1,655 to 6,007 s each on 16 vCPUs (AMD EPYC).", "vdW-DF2 single point, 2 runs (133 atoms): 188 to 210 s each on 16 vCPUs (AMD EPYC)."]}